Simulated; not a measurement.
{"formula": "ScTi2InC", "space_group": "P4/mmm", "property": "magnetic moments under pressure", "method": {"name": "r²SCAN, from cells of slightly less and more volume with the shape and atoms relaxed, at 0 K", "program": "dft", "known_error": "In our tests of r²SCAN on three strongly magnetic metals, the net moment's fall with pressure was within 12% of the measured one in two of them, but three times too small in YFe₂, and in 29 crystals whose d ln m/d ln V was 1 or more, another meta-GGA found no magnetic order in half, and typically differed by a factor of two in the rest."}, "caution": "Some of these results are doubtful; see the notes after them.", "values": {"log_moment_slope_with_log_volume": 3.88, "hydrostatic_bulk_modulus_GPa": 132}, "structure": {"cell": {"a": 4.263, "c": 4.479}, "sites": [["Sc", "1a", 0, 0, 0], ["Ti", "2e", 0, 0.5, 0.5], ["In", "1c", 0.5, 0.5, 0], ["C", "1b", 0, 0, 0.5]], "relaxed_in": "r²SCAN", "starting_structure": "a calculated one from the Alexandria database"}, "ground_state": {"method": "r²SCAN", "program": "dft", "energy_above_hull_meV_per_atom": 32, "magnetic_order": "antiferromagnetic"}, "notes_on_the_results": {"notes": ["With 2% less and more volume (steps of 0.02 in ln V), and the shape and atoms relaxed, in the same magnetic order, the pressure changes by +2.76 and −2.54 GPa, which is a bulk modulus of 132 GPa. Each 1% of volume changes a by 0.31% and c by 0.38%.", "The integral of the spin density's size, which is 0.19 μB per atom, changes by −7.71% when squeezed and by +7.81% when stretched, so d ln m/d ln V is 3.88.", "Its elastic constants didn't settle whether the structure is mechanically stable, and these results are for it with its symmetry kept.", "The remaining notes are on the crystal's structure and ground state.", "Only some starts reach its moments, and DFT often gives such a metal moments that the real one lacks, so this one's may not be real."]}, "run_times": {"this_property": ["r²SCAN relaxation in a fixed cell, 5 runs (10 atoms, 512 k-points, spin-polarised, 1 step): 22 to 52 s each on 16 vCPUs (Intel Xeon), summing to 2.6 min."]}}